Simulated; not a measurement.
{"formula": "BiFeO3", "space_group": "R3c", "property": "relaxed structure and ground state", "method": {"name": "r²SCAN+rVV10", "program": "dft", "spin_orbit_shift_from": {"band gap": "r²SCAN+rVV10+SOC", "formation energy": "r²SCAN+rVV10+SOC"}, "in_general": "The crystal is relaxed with density functional theory in a plane-wave PAW code, using r²SCAN+rVV10, with spin. That is r²SCAN, a meta-GGA functional, with the nonlocal rVV10 term for dispersion forces. DFT starts from a learned potential's guess (PET-MAD or PET-OMat) where that lies near the starting structure, and from the starting structure too where the guess goes far. A few collinear magnetic orders are tried wherever a moment survives, and the relaxation keeps the starting symmetry unless such an order lowers it. All this is at 0 K, for perfectly ordered crystals, without zero-point energy, spin–orbit coupling or a Hubbard U."}, "values": {"volume_Å3_per_atom": 12.25, "density_g_per_cm3": 8.48, "formation_energy_eV_per_atom": -1.542, "cohesive_energy_eV_per_atom": 4.75, "band_gap_eV": 1.89, "least_direct_gap_eV": 1.92, "formation_energy_with_spin_orbit_eV_per_atom": -1.449, "band_gap_with_spin_orbit_eV": 1.82, "magnetic_order": "antiferromagnetic", "net_spin_moment_μB_per_formula_unit": 0.0, "largest_atomic_spin_moment_μB": 3.74}, "structure": {"cell": {"a": 5.559, "c": 13.735}, "sites": [["Bi", "6a", 0, 0, 0], ["Fe", "6a", 0, 0, 0.2241], ["O", "18b", 0.1073, 0.3514, 0.288]], "relaxed_in": "r²SCAN+rVV10", "starting_structure": "a measured one from the Crystallography Open Database", "before_relaxation": {"space_group": "R3c", "cell": {"a": 5.579, "c": 13.869}, "sites": [["Bi", "6a", 0, 0, 0], ["Fe", "6a", 0, 0, 0.2202], ["O", "18b", 0.1136, 0.3514, 0.2852]]}}, "measured": ["Measured at 298 K: a = 5.579 Å and c = 13.869 Å (Palewicz et al., Acta Crystallographica B, 2007; COD 2102909). The relaxed volume is 1.7% smaller. In the measured cell, the relaxed fractional coordinates put every atom within 0.04 Å of its measured place."], "notes_on_the_results": {"notes": ["Relaxed BiFeO₃: space group R3c, 10 atoms in the primitive cell, 12.25 Å³ per atom, 8.48 g/cm³", "Neighbours: Bi has 6 O (3 at 2.29 and 3 at 2.48 Å). Fe has 6 O (3 at 1.94 and 3 at 2.11 Å) [FeO₆ octahedron, angles 80 to 101°]. O has 2 Fe at 1.94 and 2.11 Å and 2 Bi at 2.29 and 2.48 Å. The shortest Bi–Fe distance is 3.08 Å, Bi–Bi 3.94 Å and Fe–Fe 3.94 Å.", "Formation energy: −1.542 eV per atom, from rhombohedral Bi (space group R-3m), ferromagnetic bcc Fe (space group Im-3m) and O₂ molecules.", "Magnetism: antiferromagnetic, with no net moment. Spins are opposed in all of the Fe–Fe pairs at 3.94 Å and in none at 5.56 Å. The spins form alternating (001) layers, 2.3 Å apart. The pairs that O bridges at over 140° are Fe–O–Fe at 3.94 Å (153°), all opposed. The moments within atomic spheres, whose radii are about 0.4 of each atom's shortest bond and so grow with it, are Fe ±3.74, O ±0.07 μB.", "This is the lowest state found from seven collinear starts. On the structure relaxed from parallel spins, rougher runs with fewer k-points give the states these energies in meV per Fe, by the share of Fe–Fe pairs that are opposed: this order (all at 3.97 Å and none at 5.58 Å), −277; 2/3 at 3.97 Å and 2/3 at 5.58 Å, −198; half at 3.97 Å and 2/3 at 5.58 Å, −155; half at 3.97 Å and none at 5.58 Å, −150; parallel, 0. With each relaxed and with the full k-points, this state lies 293 meV per Fe below parallel spins. The list leaves out further states, from −107 up.", "Band gap (r²SCAN+rVV10): 1.89 eV, indirect, from a point near k = (0.11, 0.17, 0.78) to the zone-boundary point k = (0, 0, 1.5). The least direct gap is 1.92 eV, at a point near k = (0, 0, 1.29). Here k is in the reciprocal axes of the conventional cell.", "Band gap in r²SCAN+rVV10, with spin–orbit coupling: 1.82 eV, against 1.89 eV without it.", "Spin moments in μB with the coupling (and without it, on the same k-mesh), started from the ground state's own along c: Fe 3.74 (3.74). Orbital moments aren't counted.", "In r²SCAN+rVV10 the coupling raises the formation energy by 0.093 eV per atom, to −1.449."]}, "run_times": {"this_calculation": ["r²SCAN+rVV10 single point, 7 runs (10 atoms): from 7 s (98 k-points, light settings) to 20 s (7×7×7 k-mesh, spin-polarised) on 4 vCPUs (Intel Xeon), summing to 74 s.", "r²SCAN+rVV10 single point, 6 runs (spin-polarised): from 5 s (20 atoms, 49 k-points, light settings) to 12 s (20 atoms, 64 k-points, light settings) on 16 vCPUs, summing to 49 s.", "r²SCAN+rVV10 relaxation, 2 runs (10 atoms, spin-polarised, 7 steps): 8 s (196 k-points) and 9 s (4×4×4 k-mesh) on 16 vCPUs.", "r²SCAN+rVV10 single point with band energies, 3 runs (10 atoms, 7×7×7 k-mesh, spin-polarised): from 7 s (bands at 19 k-points) to 16 s (bands at 67 k-points) on 16 vCPUs, summing to 35 s.", "r²SCAN+rVV10+SOC single point with band energies (10 atoms, 4×4×4 k-mesh, bands at 15 k-points): 32 s on 16 vCPUs (Intel Xeon).", "Together these used 40 vCPU-minutes."]}}